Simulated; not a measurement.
{"formula": "CaMg2Zn6", "space_group": "Immm", "property": "plasma frequency and Fermi velocity", "method": {"name": "r²SCAN", "program": "The DFT code and BoltzTraP2 26.3.1", "known_error": "In our tests on 28 metals, its plasma frequencies missed the measured ones by 13% in the median and were mostly too high, most of all in the magnets Fe and FeSn, at 1.7 and 2.6 times the measured."}, "notes": ["BoltzTraP2 interpolated the bands from 1483 irreducible k-points. The sums over the Fermi surface are at 300 K, without spin–orbit coupling. The plasma frequency is Drude's, unscreened. All electrons are taken to have one mean free path λ, which isn't calculated. Correlations that make electrons heavier are left out."], "structure": {"cell": {"a": 3.365, "b": 7.5, "c": 13.091}, "sites": [["Ca", "2a", 0, 0, 0], ["Mg", "4j", 0.5, 0, 0.3592], ["Zn", "4h", 0, 0.1691, 0.5], ["Zn", "8l", 0, 0.3178, 0.3228]], "relaxed_in": "r²SCAN", "starting_structure": "a calculated one from the Alexandria database"}, "values": {"plasma_frequency_eV": 5.66, "rms_fermi_velocity_1e5_m_per_s": 8.64, "resistivity_times_mean_free_path_1e-16_ohm_m2": 14.6, "lowest_plasma_frequency_eV": 5.34, "highest_plasma_frequency_eV": 6.19, "resistivity_times_mean_free_path_along_best_axis_1e-16_ohm_m2": 13.6, "resistivity_times_mean_free_path_along_worst_axis_1e-16_ohm_m2": 15.5}, "ground_state": {"method": "r²SCAN", "program": "dft", "energy_above_hull_meV_per_atom": 106, "magnetic_order": "none"}, "notes_on_the_results": {"notes": ["The plasma frequency is 6.19 eV along a, 5.41 along c and 5.34 along b, with a root mean square of 5.66. On their own k-mesh, these sums have 0.30 states per eV and atom at the Fermi level.", "The resistivity times λ is 13.6 × 10⁻¹⁶ Ω m² along a, 14.8 along b and 15.5 along c, with a harmonic mean of 14.6."]}, "run_times": {"this_property": ["r²SCAN single point with band energies (9 atoms, 288 k-points, bands at 96 k-points): 24 s on 4 vCPUs (Intel Xeon).", "r²SCAN single point with band energies, 6 runs (9 atoms, 288 k-points): from 9 s (bands at 249 k-points) to 35 s (bands at 1,483 k-points) on 16 vCPUs (Intel Xeon), summing to 2.0 min.", "BoltzTraP2, band interpolation and Boltzmann transport, 4 runs (9 atoms, 6 bands): from 12 s (96 irreducible k-points) to 25 s (1,483 irreducible k-points) on 4 vCPUs (AMD EPYC), summing to 63 s.", "Together these used 38 vCPU-minutes."]}}